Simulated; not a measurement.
{"formula": "KLa2Cl7", "space_group": "Cmmm", "property": "point defect", "of": {"defect": "La vacancy"}, "method": {"name": "r²SCAN+rVV10 supercell at one k-point, searched from several starting structures in PBEsol, corrected for its size, and set against HSE06's band edges", "program": "VASP 6.6.1, with our DFT code for the band edges and the permittivity, and pydefect 0.10.1 for the correction"}, "notes": ["Charges from +1 to −3 were calculated, in a supercell of 50 atoms whose images lie 10.4 Å apart. There, at one mean-value k-point, away from Γ, VASP relaxed 17 defect structures with PBEsol, and then, with r²SCAN+rVV10, the best at each charge that the defect held. A relaxation stops, often at its first step in the second functional, once it is predicted to gain under 4 meV more in the first or 8 meV in the second, and that gain is counted. One that runs out of steps may have up to 50 meV left. The size correction (after Kumagai and Oba) uses a static permittivity taken as 18 to 40 by axis. In our DFT code's perturbation theory with r²SCAN a polar vibration is imaginary, at 56i cm⁻¹, so the crystal has no static permittivity of its own, and that vibration is taken as real and very soft.", "The remaining notes are on the crystal's structure and ground state.", "The gap of a halide in r²SCAN+rVV10 is typically 25 to 35% too narrow, by our tests."], "caution": "Some of these results are doubtful; see the notes after them.", "values": {"stable_charges": null, "transition_levels": null, "formation_energy_with_fermi_level_at_valence_band_top_eV": null, "formation_energy_with_fermi_level_in_mid_gap_eV": null}, "structure": {"cell": {"a": 8.832, "b": 13.933, "c": 5.49}, "sites": [["K", "2a", 0, 0, 0], ["La", "4j", 0, 0.3001, 0.5], ["Cl", "2c", 0.5, 0, 0.5], ["Cl", "4i", 0, 0.2676, 0], ["Cl", "8q", 0.1896, 0.1338, 0.5]], "relaxed_in": "r²SCAN+rVV10", "starting_structure": "a calculated one from the Alexandria database"}, "ground_state": {"method": "r²SCAN+rVV10", "program": "our DFT code", "energy_above_hull_meV_per_atom": 120, "magnetic_order": "none"}, "notes_on_the_results": {"notes": ["By its imaginary polar vibration the perfect crystal would distort at 0 K, and these numbers are for the undistorted form.", "The band edges are HSE06's, by our DFT code, 5.5 eV apart. Aligned by the mean electrostatic potential, HSE06's valence-band top lies 0.53 eV below r²SCAN+rVV10's, and its conduction-band bottom 0.47 eV above r²SCAN+rVV10's, whose gap is 4.49 eV with the supercell's settings. Unless it is said below, a deep level stays put while those edges move, so its depth changes by that edge's shift.", "The defect's levels aren't settled, since at a charge of −1 and −3 the whole cell rearranged. Started from the same rearrangement, the perfect supercell falls by 0.79 eV in PBEsol, so at the search's rough settings the crystal itself isn't stable.", "These further numbers aren't settled. States at a charge of −1 and −3 aren't counted, since the whole cell rearranged. If they are counted, then by r²SCAN+rVV10's own states, at −1 and −3, (−1/−3) lies 1.20 eV above the valence-band top. A rearranged cell's energy may include the 0.79 eV that the perfect supercell gains too. The formation energy in mid-gap is then −1.45 eV, under the conditions of growth that favour the defect most.", "The remaining notes are on the crystal's structure and ground state.", "Another structure of this formula, one built by analogy with a form of KSm₂Cl₇, in space group P2_1/c, lies 74 meV per atom below the crystal."], "on_the_method": {"known_error": "This sort of defect wasn't checked systematically, but donors' levels deeper than 0.1 eV were 0.4 eV from measured ones on average, and anion vacancies' 0.6 eV; formation energies were 0.5 eV off for Schottky and Frenkel pairs, nearly all in halides, and a like calculation of neutral oxygen vacancies was 0.8 eV off."}}, "run_times": {"this_property": ["Our DFT code, r²SCAN single point, 2 runs (10 atoms): 12 s (32 k-points) and 16 s (120 k-points) on 4 vCPUs (Intel Xeon).", "Our DFT code, r²SCAN single point with band energies, 3 runs (10 atoms): from 13 s (32 k-points, bands at 23 k-points) to 24 s (32 k-points, bands at 58 k-points) on 4 vCPUs (Intel Xeon), summing to 54 s.", "Our DFT code, HSE06 single point (10 atoms, 36 k-points): 38 s on 16 vCPUs (AMD EPYC).", "Our DFT code, HSE06 single point with band energies (10 atoms, 36 k-points, bands at 1 k-point): 93 s on 16 vCPUs (Intel Xeon).", "Our DFT code, r²SCAN DFPT Γ-point phonons, permittivity and Born charges with their ground state (10 atoms, 32 k-points, further k-points of its own for the field's response): 49 s on 16 vCPUs (Intel Xeon).", "pydefect, finite-size charge corrections, 24 runs: 2 to 3 s each on 4 vCPUs, summing to 49 s.", "Its runs, timed or not, include those on the perfect crystal, and any on an element, but not those behind its hull of competing phases."]}}